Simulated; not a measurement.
{"formula": "C26H26Br2O2P2", "space_group": "P-1", "property": "electric field gradients and quadrupole couplings", "method": {"name": "r²SCAN+rVV10", "program": "dft", "known_error": "In our tests on 74 crystals, 83 quadrupole couplings of various elements lay typically 10% from the measured ones, and within 25% four times in five, though small ones can be far off."}, "notes": ["The gradients are for atoms at rest. Vzz is the tensor's principal value of largest size. A coupling is the size of eQVzz/h, for the isotope's tabulated quadrupole moment Q (Stone, IAEA, INDC(NDS)-0833, 2021). A site's number counts its element's sites in the structure's order.", "Our tests had no ²H. Where water or a CH₃, NH₃ or NH₄ group turns, a measured coupling is an average, and can be far smaller.", "The remaining notes are on the crystal's structure and ground state.", "In a crystal of molecules, the gap in r²SCAN+rVV10 was typically 35 to 45% narrower than by G₀W₀ in our tests."], "caution": "Some of these results are doubtful; see the notes after them.", "structure": {"cell": {"a": 6.79, "b": 9.045, "c": 10.657, "alpha": 109.89, "beta": 92.91, "gamma": 98.29}, "sites": [["C", "2i", 0.0329, 0.3298, 0.3125], ["C", "2i", 0.0393, 0.5295, 0.6706], ["C", "2i", 0.0531, 0.0573, 0.5676], ["C", "2i", 0.0897, 0.7984, 0.6705], ["C", "2i", 0.1191, 0.2884, 0.8821], ["C", "2i", 0.1316, 0.1271, 0.8527], ["C", "2i", 0.2327, 0.4032, 0.9935], ["C", "2i", 0.2331, 0.5166, 0.6372], ["C", "2i", 0.2834, 0.7852, 0.6348], ["C", "2i", 0.2526, 0.0816, 0.9383], ["C", "2i", 0.354, 0.6439, 0.6183], ["C", "2i", 0.3582, 0.3579, 0.076], ["C", "2i", 0.3656, 0.1975, 0.0497], ["H", "2i", 0.0006, 0.172, 0.5954], ["H", "2i", 0.0199, 0.3236, 0.8187], ["H", "2i", 0.0606, 0.5696, 0.3188], ["H", "2i", 0.1831, 0.3193, 0.286], ["H", "2i", 0.2261, 0.5287, 0.0165], ["H", "2i", 0.2164, 0.0807, 0.5681], ["H", "2i", 0.3002, 0.9632, 0.2951], ["H", "2i", 0.2914, 0.4074, 0.6254], ["H", "2i", 0.2592, 0.9566, 0.9175], ["H", "2i", 0.3781, 0.8835, 0.6194], ["H", "2i", 0.4478, 0.4496, 0.1618], ["H", "2i", 0.5039, 0.6338, 0.5901], ["H", "2i", 0.5419, 0.8375, 0.8831], ["P", "2i", 0.0029, 0.9821, 0.7012], ["O", "2i", 0.228, 0.0562, 0.2943], ["Br", "2i", 0.4102, 0.7776, 0.3092]], "relaxed_in": "r²SCAN+rVV10", "starting_structure": "a measured one from the Crystallography Open Database"}, "values": {"sites": {"C1": {"Vzz_1e21_V_per_m2": 3.32, "asymmetry": 0.21}, "C2": {"Vzz_1e21_V_per_m2": 3.12, "asymmetry": 0.04}, "C3": {"Vzz_1e21_V_per_m2": 1.31, "asymmetry": 0.78}, "C4": {"Vzz_1e21_V_per_m2": -1.64, "asymmetry": 0.79}, "C5": {"Vzz_1e21_V_per_m2": 3.15, "asymmetry": 0.19}, "C6": {"Vzz_1e21_V_per_m2": -1.64, "asymmetry": 0.88}, "C7": {"Vzz_1e21_V_per_m2": 3.2, "asymmetry": 0.05}, "C8": {"Vzz_1e21_V_per_m2": 3.54, "asymmetry": 0.04}, "C9": {"Vzz_1e21_V_per_m2": 3.36, "asymmetry": 0.2}, "C10": {"Vzz_1e21_V_per_m2": 3.15, "asymmetry": 0.19}, "C11": {"Vzz_1e21_V_per_m2": 3.0, "asymmetry": 0.09}, "C12": {"Vzz_1e21_V_per_m2": 3.72, "asymmetry": 0.01}, "C13": {"Vzz_1e21_V_per_m2": 3.03, "asymmetry": 0.1}, "H1": {"Vzz_1e21_V_per_m2": 2.69, "asymmetry": 0.06, "isotope": "2H", "quadrupole_coupling_size_MHz": 0.186, "highest_NQR_line_MHz": 0.142}, "H2": {"Vzz_1e21_V_per_m2": 2.84, "asymmetry": 0.08, "isotope": "2H", "quadrupole_coupling_size_MHz": 0.196, "highest_NQR_line_MHz": 0.151}, "H3": {"Vzz_1e21_V_per_m2": 2.77, "asymmetry": 0.07, "isotope": "2H", "quadrupole_coupling_size_MHz": 0.191, "highest_NQR_line_MHz": 0.146}, "H4": {"Vzz_1e21_V_per_m2": 2.88, "asymmetry": 0.06, "isotope": "2H", "quadrupole_coupling_size_MHz": 0.199, "highest_NQR_line_MHz": 0.152}, "H5": {"Vzz_1e21_V_per_m2": 2.84, "asymmetry": 0.04, "isotope": "2H", "quadrupole_coupling_size_MHz": 0.196, "highest_NQR_line_MHz": 0.15}, "H6": {"Vzz_1e21_V_per_m2": 2.51, "asymmetry": 0.03, "isotope": "2H", "quadrupole_coupling_size_MHz": 0.173, "highest_NQR_line_MHz": 0.131}, "H7": {"Vzz_1e21_V_per_m2": 2.1, "asymmetry": 0.16, "isotope": "2H", "quadrupole_coupling_size_MHz": 0.145, "highest_NQR_line_MHz": 0.114}, "H8": {"Vzz_1e21_V_per_m2": 2.76, "asymmetry": 0.06, "isotope": "2H", "quadrupole_coupling_size_MHz": 0.191, "highest_NQR_line_MHz": 0.146}, "H9": {"Vzz_1e21_V_per_m2": 2.86, "asymmetry": 0.07, "isotope": "2H", "quadrupole_coupling_size_MHz": 0.198, "highest_NQR_line_MHz": 0.152}, "H10": {"Vzz_1e21_V_per_m2": 2.77, "asymmetry": 0.08, "isotope": "2H", "quadrupole_coupling_size_MHz": 0.191, "highest_NQR_line_MHz": 0.147}, "H11": {"Vzz_1e21_V_per_m2": 2.81, "asymmetry": 0.04, "isotope": "2H", "quadrupole_coupling_size_MHz": 0.194, "highest_NQR_line_MHz": 0.148}, "H12": {"Vzz_1e21_V_per_m2": 2.89, "asymmetry": 0.05, "isotope": "2H", "quadrupole_coupling_size_MHz": 0.2, "highest_NQR_line_MHz": 0.152}, "H13": {"Vzz_1e21_V_per_m2": 2.88, "asymmetry": 0.06, "isotope": "2H", "quadrupole_coupling_size_MHz": 0.199, "highest_NQR_line_MHz": 0.152}, "P": {"Vzz_1e21_V_per_m2": 5.33, "asymmetry": 0.02}, "O": {"Vzz_1e21_V_per_m2": 11.6, "asymmetry": 0.83, "isotope": "17O", "quadrupole_coupling_size_MHz": 7.16, "highest_NQR_line_MHz": 1.95}, "Br": {"Vzz_1e21_V_per_m2": 11.1, "asymmetry": 0.41, "Vzz_axis": "towards a neighbouring H", "isotope": "79Br", "quadrupole_coupling_size_MHz": 83.1, "highest_NQR_line_MHz": 42.7}}}, "ground_state": {"method": "r²SCAN+rVV10", "program": "dft", "energy_above_hull_meV_per_atom": 138, "magnetic_order": "none"}, "notes_on_the_results": {"notes": ["By Löwdin's projections, Br's p orbital along the axis of Vzz holds 1.79 electrons, and the two across it 1.94 each on average. These counts move charge from anions to cations, so they compare only between sites with like neighbours, and to about 0.03 electron. In our tests an imbalance of under 0.2 electron followed the gradient poorly.", "Where the asymmetry is near 1, Vzz's sign and axis say little.", "The remaining notes are on the crystal's structure and ground state.", "The crystal's relaxation moved far from the starting structure."]}, "run_times": {"this_property": ["r²SCAN+rVV10 single point with electric field gradients (58 atoms, 72 k-points): 28 s on 16 vCPUs (AMD EPYC).", "r²SCAN+rVV10 single point (58 atoms, 72 k-points): 36 s on 16 vCPUs (AMD EPYC).", "Together these used 17 vCPU-minutes."]}}